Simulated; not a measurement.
{"series": "The ions of ZrEtClₙ, in the gas", "what_changes": "the number of Cl ligands, n", "about": "These values are gathered from the members' own records, and the series may have further members that aren't given here. A pair of members is compared in the methods that have both. The methods disagree on it if two put it in opposite orders, each by more than any stated margin, and it's otherwise too close to tell if one is within that margin. Signs are counted likewise. A percentage is null where the mean size is within the margin. Agreement between methods doesn't show that they're right.", "quantities": [{"quantity": "the vertical ionisation energy, in eV", "methods_and_checks": ["Single points in PySCF, in a triple-zeta basis with diffuse functions (quadruple zeta for CCSD(T)), on ωB97X-D3(BJ) structures, with a shared spin–orbit shift and, unless the value is vertical, zero-point energy. A member may never have been made. The check that follows covers only the members that are marked as within it. On 24 measured vertical ionisation energies of transition metals' compounds (d⁰ and d¹⁰ halides and oxides, metallocenes and two carbonyls), ωB97M-V is off by a mean of 0.22 eV (2.3%), which passes the limit of 5% that was set beforehand, as do its trends."], "members": [{"member": "ZrEt", "note": "The methods disagree on the spin of ZrEt: the quartet is lower in PBE0-D3(BJ) and r²SCAN-D4, by up to 0.14 eV. The relaxed ZrEt is taken as the doublet in every method.", "ωB97M-V": 6.11, "PBE0-D3(BJ)": 5.96, "r²SCAN-D4": 6.01, "B2GP-PLYP-D3(BJ)": 5.99, "CCSD(T)": 6.2}, {"member": "ZrEtCl", "note": "ZrEtCl has 1 further Zr–C contact at a bonding distance (2.60 Å) and 1 further Zr–H contact at a bonding distance (2.17 Å). The singlet of ZrEtCl lies too close to its triplet to be sure of its spin.", "ωB97M-V": 6.38, "PBE0-D3(BJ)": 6.5, "r²SCAN-D4": 6.54, "B2GP-PLYP-D3(BJ)": 6.45, "CCSD(T)": 6.51}, {"member": "ZrEtCl2", "note": "ZrEtCl2 has 1 further Zr–C contact at a bonding distance (2.58 Å) and 1 further Zr–H contact at a bonding distance (2.15 Å).", "ωB97M-V": 6.9, "PBE0-D3(BJ)": 6.9, "r²SCAN-D4": 6.87, "B2GP-PLYP-D3(BJ)": 6.85, "CCSD(T)": 6.91}, {"member": "ZrEtCl3", "ωB97M-V": 9.83, "PBE0-D3(BJ)": 9.66, "r²SCAN-D4": 9.48, "B2GP-PLYP-D3(BJ)": 9.75, "CCSD(T)": 9.85}], "agreement": {"margin": 0.05, "all methods": {"on_each_member's_sign": {"agree": 4, "disagree": 0}, "on_each_pair's_order": {"agree": 6, "disagree": 0}}, "PBE0-D3(BJ) against ωB97M-V": {"on_each_member's_sign": {"agree": 4, "disagree": 0}, "on_each_pair's_order": {"agree": 6, "disagree": 0}, "mean_difference": -0.05, "mean_absolute_difference_as_percent_of_the_mean_size": 1.5, "mean_absolute_difference_in_changes_between_members_as_percent_of_their_mean_size": 8.7}, "r²SCAN-D4 against ωB97M-V": {"on_each_member's_sign": {"agree": 4, "disagree": 0}, "on_each_pair's_order": {"agree": 6, "disagree": 0}, "mean_difference": -0.08, "mean_absolute_difference_as_percent_of_the_mean_size": 2.2, "mean_absolute_difference_in_changes_between_members_as_percent_of_their_mean_size": 13.7}, "B2GP-PLYP-D3(BJ) against ωB97M-V": {"on_each_member's_sign": {"agree": 4, "disagree": 0}, "on_each_pair's_order": {"agree": 6, "disagree": 0}, "mean_difference": -0.045, "mean_absolute_difference_as_percent_of_the_mean_size": 1.1, "mean_absolute_difference_in_changes_between_members_as_percent_of_their_mean_size": 5.1}, "CCSD(T) against ωB97M-V": {"on_each_member's_sign": {"agree": 4, "disagree": 0}, "on_each_pair's_order": {"agree": 6, "disagree": 0}, "mean_difference": 0.0625, "mean_absolute_difference_as_percent_of_the_mean_size": 0.9, "mean_absolute_difference_in_changes_between_members_as_percent_of_their_mean_size": 3.7}}}, {"quantity": "the adiabatic ionisation energy, in eV", "methods_and_checks": ["Single points in PySCF, in a triple-zeta basis with diffuse functions (quadruple zeta for CCSD(T)), on ωB97X-D3(BJ) structures, with a shared spin–orbit shift and, unless the value is vertical, zero-point energy. A member may never have been made. Each ion has the lowest form that any start reached. Other isomers weren't searched for, and may lie lower. The check that follows covers only the members that are marked as within it. On 23 measured adiabatic ionisation energies of transition metals' compounds (small oxides, carbonyls, Cp compounds and three monofluorides), ωB97M-V is off by a mean of 0.22 eV (2.9%), which passes the limit of 5% that was set beforehand, as do its trends."], "members": [{"member": "ZrEt", "note": "ZrEt⁺ has 1 new Zr–C contact at a bonding distance (2.53 Å) and 1 new Zr–H contact at a bonding distance (2.14 Å). So this value isn't comparable with an intact ion's. The methods disagree on the spin of ZrEt: the quartet is lower in PBE0-D3(BJ) and r²SCAN-D4, by up to 0.14 eV. The relaxed ZrEt is taken as the doublet in every method.", "ωB97M-V": 5.78, "PBE0-D3(BJ)": 5.66, "r²SCAN-D4": 5.71, "B2GP-PLYP-D3(BJ)": 5.77, "CCSD(T)": 5.97}, {"member": "ZrEtCl", "note": "ZrEtCl has 1 further Zr–C contact at a bonding distance (2.60 Å) and 1 further Zr–H contact at a bonding distance (2.17 Å). The singlet of ZrEtCl lies too close to its triplet to be sure of its spin.", "ωB97M-V": 6.28, "PBE0-D3(BJ)": 6.35, "r²SCAN-D4": 6.38, "B2GP-PLYP-D3(BJ)": 6.29, "CCSD(T)": 6.34}, {"member": "ZrEtCl2", "note": "ZrEtCl2 has 1 further Zr–C contact at a bonding distance (2.58 Å) and 1 further Zr–H contact at a bonding distance (2.15 Å).", "ωB97M-V": 6.78, "PBE0-D3(BJ)": 6.76, "r²SCAN-D4": 6.76, "B2GP-PLYP-D3(BJ)": 6.74, "CCSD(T)": 6.8}, {"member": "ZrEtCl3", "ωB97M-V": 8.97, "PBE0-D3(BJ)": 8.83, "r²SCAN-D4": 8.7, "B2GP-PLYP-D3(BJ)": 8.92, "CCSD(T)": 9.02}], "agreement": {"margin": 0.05, "all methods": {"on_each_member's_sign": {"agree": 4, "disagree": 0}, "on_each_pair's_order": {"agree": 6, "disagree": 0}}, "PBE0-D3(BJ) against ωB97M-V": {"on_each_member's_sign": {"agree": 4, "disagree": 0}, "on_each_pair's_order": {"agree": 6, "disagree": 0}, "mean_difference": -0.0525, "mean_absolute_difference_as_percent_of_the_mean_size": 1.3, "mean_absolute_difference_in_changes_between_members_as_percent_of_their_mean_size": 7.2}, "r²SCAN-D4 against ωB97M-V": {"on_each_member's_sign": {"agree": 4, "disagree": 0}, "on_each_pair's_order": {"agree": 6, "disagree": 0}, "mean_difference": -0.065, "mean_absolute_difference_as_percent_of_the_mean_size": 1.7, "mean_absolute_difference_in_changes_between_members_as_percent_of_their_mean_size": 11.5}, "B2GP-PLYP-D3(BJ) against ωB97M-V": {"on_each_member's_sign": {"agree": 4, "disagree": 0}, "on_each_pair's_order": {"agree": 6, "disagree": 0}, "mean_difference": -0.0225, "mean_absolute_difference_as_percent_of_the_mean_size": 0.4, "mean_absolute_difference_in_changes_between_members_as_percent_of_their_mean_size": 2.1}, "CCSD(T) against ωB97M-V": {"on_each_member's_sign": {"agree": 4, "disagree": 0}, "on_each_pair's_order": {"agree": 6, "disagree": 0}, "mean_difference": 0.08, "mean_absolute_difference_as_percent_of_the_mean_size": 1.2, "mean_absolute_difference_in_changes_between_members_as_percent_of_their_mean_size": 5.2}}}, {"quantity": "the adiabatic electron affinity, in eV", "methods_and_checks": ["Single points in PySCF, in a triple-zeta basis with diffuse functions (quadruple zeta for CCSD(T)), on ωB97X-D3(BJ) structures, with a shared spin–orbit shift and, unless the value is vertical, zero-point energy. A member may never have been made. Each ion has the lowest form that any start reached. Other isomers weren't searched for, and may lie lower. The check that follows covers only the members that are marked as within it. On 36 measured adiabatic electron affinities of transition metals' compounds (mostly oxides and carbonyls, with only two halides), ωB97M-V is off by a mean of 0.20 eV (9.8%), which passes the limit of 12% that was set beforehand, as do its trends."], "members": [{"member": "ZrEt", "note": "The methods disagree on the spin of ZrEt: the quartet is lower in PBE0-D3(BJ) and r²SCAN-D4, by up to 0.14 eV. The relaxed ZrEt is taken as the doublet in every method. In the reference determinant of B2GP-PLYP-D3(BJ), ZrEt⁻ is a mixture of spins (⟨S²⟩ is 2.21, against 2.00 for a pure triplet), which makes B2GP-PLYP-D3(BJ) less sure.", "ωB97M-V": 0.61, "PBE0-D3(BJ)": 0.68, "r²SCAN-D4": 0.69, "B2GP-PLYP-D3(BJ)": 0.56, "CCSD(T)": 0.65}, {"member": "ZrEtCl", "note": "ZrEtCl has 1 further Zr–C contact at a bonding distance (2.60 Å) and 1 further Zr–H contact at a bonding distance (2.17 Å). The singlet of ZrEtCl lies too close to its triplet to be sure of its spin. In the reference determinant of B2GP-PLYP-D3(BJ), ZrEtCl⁻ is a mixture of spins (⟨S²⟩ is 1.13, against 0.75 for a pure doublet), which makes B2GP-PLYP-D3(BJ) less sure.", "ωB97M-V": 0.88, "PBE0-D3(BJ)": 0.68, "r²SCAN-D4": 0.7, "B2GP-PLYP-D3(BJ)": 0.77, "CCSD(T)": 0.99}, {"member": "ZrEtCl2", "note": "ZrEtCl2 has 1 further Zr–C contact at a bonding distance (2.58 Å) and 1 further Zr–H contact at a bonding distance (2.15 Å). ZrEtCl2⁻ has 1 stretched or broken Zr–H bond (3.39 Å). So this value isn't comparable with an intact ion's. The triplet of ZrEtCl2⁻ lies too close to its singlet to be sure of its spin.", "ωB97M-V": 1.0, "PBE0-D3(BJ)": 0.88, "r²SCAN-D4": 0.9, "B2GP-PLYP-D3(BJ)": 0.99, "CCSD(T)": 1.11}, {"member": "ZrEtCl3", "ωB97M-V": 1.25, "PBE0-D3(BJ)": 1.15, "r²SCAN-D4": 1.12, "B2GP-PLYP-D3(BJ)": 1.1, "CCSD(T)": 1.16}], "agreement": {"margin": 0.05, "all methods": {"on_each_member's_sign": {"agree": 4, "disagree": 0}, "on_each_pair's_order": {"agree": 4, "disagree": 0, "too_close_to_tell": 2}}, "PBE0-D3(BJ) against ωB97M-V": {"on_each_member's_sign": {"agree": 4, "disagree": 0}, "on_each_pair's_order": {"agree": 5, "disagree": 0, "too_close_to_tell": 1}, "mean_difference": -0.0875, "mean_absolute_difference_as_percent_of_the_mean_size": 13.1, "mean_absolute_difference_in_changes_between_members_as_percent_of_their_mean_size": 40.7}, "r²SCAN-D4 against ωB97M-V": {"on_each_member's_sign": {"agree": 4, "disagree": 0}, "on_each_pair's_order": {"agree": 5, "disagree": 0, "too_close_to_tell": 1}, "mean_difference": -0.0825, "mean_absolute_difference_as_percent_of_the_mean_size": 13.1, "mean_absolute_difference_in_changes_between_members_as_percent_of_their_mean_size": 39.7}, "B2GP-PLYP-D3(BJ) against ωB97M-V": {"on_each_member's_sign": {"agree": 4, "disagree": 0}, "on_each_pair's_order": {"agree": 6, "disagree": 0}, "mean_difference": -0.08, "mean_absolute_difference_as_percent_of_the_mean_size": 8.6, "mean_absolute_difference_in_changes_between_members_as_percent_of_their_mean_size": 23.5}, "CCSD(T) against ωB97M-V": {"on_each_member's_sign": {"agree": 4, "disagree": 0}, "on_each_pair's_order": {"agree": 5, "disagree": 0, "too_close_to_tell": 1}, "mean_difference": 0.0425, "mean_absolute_difference_as_percent_of_the_mean_size": 9.4, "mean_absolute_difference_in_changes_between_members_as_percent_of_their_mean_size": 32.8}}}, {"quantity": "the peak of the total cross section for ionisation by electrons, in Å²", "methods_and_checks": ["The binary-encounter-Bethe (BEB) model, on PySCF's Hartree–Fock orbitals with its threshold moved to DFT's ionisation energy, or on G₀W₀'s levels from ωB97X-D3(BJ). Both have core potentials beyond Ne. On 1 measured peak cross section of a transition metal's compound, BEB on Hartree–Fock's levels is off by 0.30 Å² (2.0%), but that is too few to judge."], "members": [{"member": "ZrEt", "note": "The methods disagree on the spin of ZrEt: the quartet is lower in PBE0-D3(BJ) and r²SCAN-D4, by up to 0.14 eV. The relaxed ZrEt is taken as the doublet in every method.", "BEB on Hartree–Fock's levels": 12.2, "BEB on G₀W₀'s levels": 13.9}, {"member": "ZrEtCl", "note": "ZrEtCl has 1 further Zr–C contact at a bonding distance (2.60 Å) and 1 further Zr–H contact at a bonding distance (2.17 Å). The singlet of ZrEtCl lies too close to its triplet to be sure of its spin.", "BEB on Hartree–Fock's levels": 14.2, "BEB on G₀W₀'s levels": 16.1}, {"member": "ZrEtCl2", "note": "ZrEtCl2 has 1 further Zr–C contact at a bonding distance (2.58 Å) and 1 further Zr–H contact at a bonding distance (2.15 Å).", "BEB on Hartree–Fock's levels": 16.1, "BEB on G₀W₀'s levels": 18.2}, {"member": "ZrEtCl3", "BEB on Hartree–Fock's levels": 18.0, "BEB on G₀W₀'s levels": 20.5}], "agreement": {"BEB on G₀W₀'s levels against BEB on Hartree–Fock's levels": {"on_each_member's_sign": {"agree": 4, "disagree": 0}, "on_each_pair's_order": {"agree": 6, "disagree": 0}, "mean_difference": 2.05, "mean_absolute_difference_as_percent_of_the_mean_size": 13.6, "mean_absolute_difference_in_changes_between_members_as_percent_of_their_mean_size": 13.5}}}, {"quantity": "the mean static electronic polarisability, in Å³", "methods_and_checks": ["ωB97M-V without its VV10 term, in PySCF, with all electrons in x2c-TZVPPall and diffuse functions. The polarisability is the electronic part alone, from the dipole in small static fields. The check that follows covers only the members that are marked as within it. On 16 measured polarisabilities (of hydrides, halides, three metallocenes and OsO4), ωB97M-V is off by a mean of 0.31 Å³ (3.6%), which passes the limit of 6% that was set beforehand, as do its trends."], "members": [{"member": "ZrEt", "note": "The methods disagree on the spin of ZrEt: the quartet is lower in PBE0-D3(BJ) and r²SCAN-D4, by up to 0.14 eV. The relaxed ZrEt is taken as the doublet in every method.", "ωB97M-V": 20.9}, {"member": "ZrEtCl", "note": "ZrEtCl has 1 further Zr–C contact at a bonding distance (2.60 Å) and 1 further Zr–H contact at a bonding distance (2.17 Å). The singlet of ZrEtCl lies too close to its triplet to be sure of its spin.", "ωB97M-V": 17.2}, {"member": "ZrEtCl2", "note": "ZrEtCl2 has 1 further Zr–C contact at a bonding distance (2.58 Å) and 1 further Zr–H contact at a bonding distance (2.15 Å).", "ωB97M-V": 14.8}, {"member": "ZrEtCl3", "ωB97M-V": 16.2}]}]}